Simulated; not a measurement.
{"formula": "Ca2Pd(PO4)2", "space_group": "C2/m", "property": "infrared spectrum", "method": {"name": "r²SCAN, from the harmonic vibrations at Γ and the Born charges", "program": "dft", "known_error": "In our tests of r²SCAN on 200 measured infrared and Raman lines of 41 crystals, half of the frequencies were within 1.6% and nine in ten within 7%, soft ones worst, but no intensity was compared with a measurement."}, "notes": ["By symmetry, the optical modes are 11Ag + 7Bg, seen in Raman spectra alone; and 7Au + 11Bu, seen in infrared spectra alone.", "Only a few kinds of bond are examined in naming a mode's motion, so it may also stretch others.", "The lines are at their harmonic, transverse frequencies. Stability away from Γ wasn't calculated. Intensities are areas, averaged over directions and for a mole of the formula as it's written. A relative one has the largest as 100, and is null where symmetry forbids the line. Brackets give the direction of the field that is absorbed. Only the main shares of the kinetic energy are given.", "The remaining notes are on the crystal's structure and ground state.", "In our tests on compounds of Rh, Ir, Pd, Pt or Au with oxygen or a halogen, the gap in r²SCAN was typically 30 to 50% narrower than HSE06's, which may itself be too wide."], "values": {"infrared_active_lines": 18, "strongest_line_cm-1": 908, "its_intensity_km_per_mol": 2550, "total_intensity_km_per_mol": 8170, "highest_polar_longitudinal_frequency_cm-1": 1180, "lines": [{"frequency_cm-1": 57, "symmetry": "Bg", "relative_intensity": null, "raman_active": true, "kinetic_energy": "Ca 59%, O 40%"}, {"frequency_cm-1": 66, "symmetry": "Au (∥ b)", "relative_intensity": 11, "raman_active": false, "kinetic_energy": "Ca 48%, O 46%"}, {"frequency_cm-1": 111, "symmetry": "Ag", "relative_intensity": null, "raman_active": true, "kinetic_energy": "Ca 52%, O 39%"}, {"frequency_cm-1": 129, "symmetry": "Bu (⊥ b)", "relative_intensity": 3, "raman_active": false, "kinetic_energy": "O 68%, Pd 22%", "motion": "turns PO₄ groups"}, {"frequency_cm-1": 141, "symmetry": "Bg", "relative_intensity": null, "raman_active": true, "kinetic_energy": "O 71%, Ca 19%", "motion": "turns PO₄ groups"}, {"frequency_cm-1": 150, "symmetry": "Bu (⊥ b)", "relative_intensity": 4, "raman_active": false, "kinetic_energy": "Pd 58%, Ca 35%"}, {"frequency_cm-1": 164, "symmetry": "Ag", "relative_intensity": null, "raman_active": true, "kinetic_energy": "O 49%, P 28%, Ca 23%", "motion": "shifts PO₄ groups"}, {"frequency_cm-1": 164, "symmetry": "Au (∥ b)", "relative_intensity": 0, "raman_active": false, "kinetic_energy": "O 61%, Pd 22%, Ca 17%", "motion": "turns PO₄ groups"}, {"frequency_cm-1": 174, "symmetry": "Bg", "relative_intensity": null, "raman_active": true, "kinetic_energy": "O 67%, Ca 19%", "motion": "shifts PO₄ groups"}, {"frequency_cm-1": 210, "symmetry": "Bu (⊥ b)", "relative_intensity": 17, "raman_active": false, "kinetic_energy": "Ca 69%"}, {"frequency_cm-1": 217, "symmetry": "Au (∥ b)", "relative_intensity": 3, "raman_active": false, "kinetic_energy": "O 78%", "motion": "turns PO₄ groups"}, {"frequency_cm-1": 226, "symmetry": "Ag", "relative_intensity": null, "raman_active": true, "kinetic_energy": "Ca 71%, O 25%"}, {"frequency_cm-1": 255, "symmetry": "Ag", "relative_intensity": null, "raman_active": true, "kinetic_energy": "O 48%, Ca 35%, P 17%"}, {"frequency_cm-1": 266, "symmetry": "Bg", "relative_intensity": null, "raman_active": true, "kinetic_energy": "O 92%", "motion": "turns PO₄ groups"}, {"frequency_cm-1": 266, "symmetry": "Bu (⊥ b)", "relative_intensity": 17, "raman_active": false, "kinetic_energy": "Ca 41%, O 36%"}, {"frequency_cm-1": 321, "symmetry": "Au (∥ b)", "relative_intensity": 9, "raman_active": false, "kinetic_energy": "O 68%, Pd 30%"}, {"frequency_cm-1": 328, "symmetry": "Ag", "relative_intensity": null, "raman_active": true, "kinetic_energy": "O 67%, P 17%, Ca 16%"}, {"frequency_cm-1": 353, "symmetry": "Bu (⊥ b)", "relative_intensity": 3, "raman_active": false, "kinetic_energy": "O 45%, Pd 33%, P 18%"}, {"frequency_cm-1": 412, "symmetry": "Ag", "relative_intensity": null, "raman_active": true, "kinetic_energy": "O 95%", "motion": "bends PO₄ groups"}, {"frequency_cm-1": 462, "symmetry": "Bu (⊥ b)", "relative_intensity": 2, "raman_active": false, "kinetic_energy": "O 98%", "motion": "bends PO₄ groups"}, {"frequency_cm-1": 481, "symmetry": "Au (∥ b)", "relative_intensity": 12, "raman_active": false, "kinetic_energy": "O 94%", "motion": "bends PO₄ groups"}, {"frequency_cm-1": 494, "symmetry": "Bg", "relative_intensity": null, "raman_active": true, "kinetic_energy": "O 96%", "motion": "bends PO₄ groups"}, {"frequency_cm-1": 544, "symmetry": "Bu (⊥ b)", "relative_intensity": 18, "raman_active": false, "kinetic_energy": "O 75%, P 24%", "motion": "bends PO₄ groups"}, {"frequency_cm-1": 556, "symmetry": "Bg", "relative_intensity": null, "raman_active": true, "kinetic_energy": "O 72%, P 27%", "motion": "bends PO₄ groups"}, {"frequency_cm-1": 557, "symmetry": "Au (∥ b)", "relative_intensity": 5, "raman_active": false, "kinetic_energy": "O 57%, P 36%", "motion": "bends PO₄ groups"}, {"frequency_cm-1": 581, "symmetry": "Ag", "relative_intensity": null, "raman_active": true, "kinetic_energy": "O 81%, P 18%", "motion": "bends PO₄ groups"}, {"frequency_cm-1": 648, "symmetry": "Bu (⊥ b)", "relative_intensity": 9, "raman_active": false, "kinetic_energy": "O 75%, P 18%", "motion": "bends PO₄ groups"}, {"frequency_cm-1": 649, "symmetry": "Ag", "relative_intensity": null, "raman_active": true, "kinetic_energy": "O 81%, P 18%", "motion": "bends PO₄ groups"}, {"frequency_cm-1": 908, "symmetry": "Au (∥ b)", "relative_intensity": 100, "raman_active": false, "kinetic_energy": "O 63%, P 37%", "motion": "stretches P–O antisymmetrically"}, {"frequency_cm-1": 928, "symmetry": "Bg", "relative_intensity": null, "raman_active": true, "kinetic_energy": "O 61%, P 39%", "motion": "stretches P–O antisymmetrically"}, {"frequency_cm-1": 937, "symmetry": "Bu (⊥ b)", "relative_intensity": 13, "raman_active": false, "kinetic_energy": "O 94%", "motion": "stretches P–O"}, {"frequency_cm-1": 949, "symmetry": "Ag", "relative_intensity": null, "raman_active": true, "kinetic_energy": "O 98%", "motion": "stretches P–O symmetrically"}, {"frequency_cm-1": 1043, "symmetry": "Bu (⊥ b)", "relative_intensity": 47, "raman_active": false, "kinetic_energy": "O 66%, P 34%", "motion": "stretches P–O antisymmetrically"}, {"frequency_cm-1": 1088, "symmetry": "Ag", "relative_intensity": null, "raman_active": true, "kinetic_energy": "O 59%, P 40%", "motion": "stretches P–O antisymmetrically"}, {"frequency_cm-1": 1126, "symmetry": "Bu (⊥ b)", "relative_intensity": 48, "raman_active": false, "kinetic_energy": "O 56%, P 44%", "motion": "stretches P–O antisymmetrically"}, {"frequency_cm-1": 1144, "symmetry": "Ag", "relative_intensity": null, "raman_active": true, "kinetic_energy": "O 58%, P 42%", "motion": "stretches P–O antisymmetrically"}]}, "structure": {"cell": {"a": 11.203, "b": 5.095, "c": 6.298, "beta": 107.99}, "sites": [["Ca", "4i", 0.3349, 0, 0.2786], ["Pd", "2a", 0, 0, 0], ["P", "4i", 0.3465, 0, 0.7756], ["O", "4i", 0.2147, 0, 0.6108], ["O", "4i", 0.4478, 0, 0.6629], ["O", "8j", 0.1425, 0.258, 0.0656]], "relaxed_in": "r²SCAN", "starting_structure": "a calculated one, made by putting other elements into a structure from the Materials Project or the Crystallography Open Database and relaxing it with the learned potential PET-OMat"}, "ground_state": {"method": "r²SCAN", "program": "dft", "energy_above_hull_meV_per_atom": 37, "magnetic_order": "none"}, "notes_on_the_results": {"notes": ["The Born charges, as means over directions and each element's atoms, are 2.50 for Ca, 1.68 for Pd, 3.43 for P and −1.69 for O. A line's dipole needn't follow from the mean Born charges, since their principal values run from 0.22 to 2.61 for Pd, from 2.58 to 4.27 for P and from −2.89 to −1.09 for O."]}, "run_times": {"this_property": ["r²SCAN DFPT Γ-point phonons, permittivity and Born charges with their ground state (13 atoms, 96 k-points, further k-points of its own for the field's response): 40 s on 16 vCPUs (AMD EPYC)."]}}